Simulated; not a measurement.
{"material": "amorphous Sn₀.₈Ga₀.₂O₁.₉ on Si", "family": "amorphous insulators on silicon, germanium and other cubic channels", "design": {"channel": "Si", "host": "Sn", "guest": "Ga", "share": 0.2, "nitrogen": 0}, "what": "one periodic stack of amorphous Sn₀.₈Ga₀.₂O₁.₉ and Si(001), with two interfaces", "formula": "Ga8Sn32O92Si88", "method": "A stack is periodic, with two abrupt interfaces on Si(001), and has no native oxide, interlayer, hydrogen or fixed charge. The insulator has just enough extra anions to take the electrons of the faces' cut bonds. The insulator was melted and quenched between the faces by the learned potential PET-MAD, with every mass set to 25 u, under restraints that keep the channel whole, its back bonds free of anions, the anions apart and the film unpolarised. Then r²SCAN relaxed it for up to about eight steps at one k-point, with the channel's inner planes held, and lined up the two sides by the potentials at their atoms. The insulator's edges are medians over 6 cells of the glass alone, which PET-MAD quenched and r²SCAN relaxed. They are from PBE0 with 1/ε∞ of exact exchange, in one snapshot of PET-MAD's zero-point and 300 K vibrations. The channel's edges are HSE06's at r²SCAN's lattice, with the valence edge raised as spin–orbit coupling raises r²SCAN's. The code is our DFT code, but for the channel's lattice and spin–orbit shift and the glass's ε∞, which are VASP's.", "check_against_measurements": {"summary": "This method failed its check, against internal photoemission from one group on 12 channels and photoemission from seven groups on silicon. Between channels, a change in the insulator's conduction edge over the channel's valence edge was 0.68 eV off (root mean square), where 0.5 was allowed and predicting no change gives 0.70. A change of insulator was 0.69 eV off for electrons, against 0.64, and 0.87 for holes, against 0.92. Without silica, both were about twice as far off as predicting no change. Against internal photoemission, the conduction edges of insulators other than silica lay 0.5 eV too low on silicon, on average, and 0.5 eV too high on germanium. Barriers for holes were 0.7 eV too high on average, and Al₂O₃'s and HfO₂'s on silicon 0.9 to 2.3 eV too high. Nine of the alloy channels weren't compared, SiGe among them. The channel's gap, which the barrier for electrons subtracts, is unchecked, as are the density, the permittivity and the bonds.", "properties": {}}, "caveats": ["The potential feels no long-range field, and it sets where the ions near the interface end up, and so the interface's dipole. Melting eight pairs again in r²SCAN moved their mean barriers by up to 0.7 eV, and the standard errors leave that out.", "A stack has a gap if r²SCAN gives it over 0.3 eV at its one k-point. The others are averaged in, and the mean is unsound if they are the majority.", "By our own rule, a cell is partly crystallised if its cations' strongest Bragg peak is over half a perfect crystal's. Glassy ones have 0.15 to 0.4 of it, and some lie between.", "The hybrid's gaps of these glasses can miss those of real films by about 2 eV either way. Silica's is 9.9 eV against a measured 8.9 (Afanas'ev and Stesmans, 2000)."], "this_stack": {"electron_barrier_ev": null, "hole_barrier_ev": null, "r2scan_gap_at_one_k_point_ev": 0.051}, "mean_of_all_stacks": {"electron_barrier_ev": null, "hole_barrier_ev": null, "percent_with_a_gap": 10.0}, "partly_crystallised": false, "strongest_bragg_peak_of_the_cations": 0.363, "mean_atom_of_the_channel_faces": {"bonds_to_insulator_anions": 2.062, "bonds_to_insulator_cations": 0.0, "bonds_along_the_face": 0.0, "share_with_under_four_bonds": 0.0}, "largest_force_left_ev_angstrom": 1.065, "quench_ps": 15.0, "structure_from_learned_potential": {"lattice_angstrom": [[10.88, 0.0, 0.0], [0.0, 10.88, 0.0], [0.0, 0.0, 30.809]], "sites_fractional": [["Si", 0.9767, 0.9847, 0.4467], ["Si", 0.2628, 0.2813, 0.4445], ["Si", 0.9643, 0.4529, 0.4501], ["Si", 0.2738, 0.7594, 0.446], ["Si", 0.4675, 0.9796, 0.4463], ["Si", 0.7832, 0.2926, 0.4507], ["Si", 0.4898, 0.4683, 0.4461], ["Si", 0.78, 0.7657, 0.4466], ["Si", 0.124, 0.3817, 0.3966], ["Si", 0.3665, 0.1258, 0.4001], ["Si", 0.1242, 0.8721, 0.4021], ["Si", 0.3843, 0.6201, 0.4006], ["Si", 0.6289, 0.3658, 0.3977], ["Si", 0.8713, 0.1254, 0.399], ["Si", 0.6251, 0.874, 0.4032], ["Si", 0.8828, 0.6209, 0.3992], ["Si", 0.0006, 0.2478, 0.3541], ["Si", 0.2452, 0.9988, 0.3551], ["Si", 0.0029, 0.7492, 0.3546], ["Si", 0.2527, 0.5046, 0.3541], ["Si", 0.4981, 0.2445, 0.3544], ["Si", 0.7464, 0.9991, 0.3553], ["Si", 0.5037, 0.7499, 0.3556], ["Si", 0.7497, 0.5008, 0.3545], ["Si", 0.125, 0.125, 0.309], ["Si", 0.375, 0.375, 0.309], ["Si", 0.125, 0.625, 0.309], ["Si", 0.375, 0.875, 0.309], ["Si", 0.625, 0.125, 0.309], ["Si", 0.875, 0.375, 0.309], ["Si", 0.625, 0.625, 0.309], ["Si", 0.875, 0.875, 0.309], ["Si", 0.0, 0.0, 0.2648], ["Si", 0.25, 0.25, 0.2648], ["Si", 0.0, 0.5, 0.2648], ["Si", 0.25, 0.75, 0.2648], ["Si", 0.5, 0.0, 0.2648], ["Si", 0.75, 0.25, 0.2648], ["Si", 0.5, 0.5, 0.2648], ["Si", 0.75, 0.75, 0.2648], ["Si", 0.125, 0.375, 0.2207], ["Si", 0.375, 0.125, 0.2207], ["Si", 0.125, 0.875, 0.2207], ["Si", 0.375, 0.625, 0.2207], ["Si", 0.625, 0.375, 0.2207], ["Si", 0.875, 0.125, 0.2207], ["Si", 0.625, 0.875, 0.2207], ["Si", 0.875, 0.625, 0.2207], ["Si", 0.0, 0.25, 0.1766], ["Si", 0.25, 0.0, 0.1766], ["Si", 0.0, 0.75, 0.1766], ["Si", 0.25, 0.5, 0.1766], ["Si", 0.5, 0.25, 0.1766], ["Si", 0.75, 0.0, 0.1766], ["Si", 0.5, 0.75, 0.1766], ["Si", 0.75, 0.5, 0.1766], ["Si", 0.125, 0.125, 0.1324], ["Si", 0.375, 0.375, 0.1324], ["Si", 0.125, 0.625, 0.1324], ["Si", 0.375, 0.875, 0.1324], ["Si", 0.625, 0.125, 0.1324], ["Si", 0.875, 0.375, 0.1324], ["Si", 0.625, 0.625, 0.1324], ["Si", 0.875, 0.875, 0.1324], ["Si", 0.9999, 0.001, 0.0863], ["Si", 0.2406, 0.2591, 0.0894], ["Si", 0.9994, 0.4981, 0.0868], ["Si", 0.2498, 0.7522, 0.0871], ["Si", 0.4987, 0.9996, 0.0868], ["Si", 0.7529, 0.2475, 0.0869], ["Si", 0.4971, 0.5031, 0.0914], ["Si", 0.7424, 0.7551, 0.0883], ["Si", 0.121, 0.3756, 0.039], ["Si", 0.3654, 0.1318, 0.0492], ["Si", 0.1271, 0.8749, 0.0413], ["Si", 0.3784, 0.6244, 0.0456], ["Si", 0.618, 0.377, 0.0495], ["Si", 0.8774, 0.1265, 0.0392], ["Si", 0.6186, 0.874, 0.0392], ["Si", 0.8651, 0.6234, 0.0473], ["Si", 0.0151, 0.2349, 0.9894], ["Si", 0.2316, 0.034, 0.0009], ["Si", 0.9809, 0.7521, 0.0028], ["Si", 0.2826, 0.4789, 0.0007], ["Si", 0.4797, 0.2664, 0.0062], ["Si", 0.7784, 0.9677, 0.9976], ["Si", 0.5097, 0.7233, 0.9948], ["Si", 0.7163, 0.5186, 0.0045], ["O", 0.1558, 0.2766, 0.8683], ["O", 0.8864, 0.6454, 0.8152], ["O", 0.1568, 0.3889, 0.7042], ["O", 0.202, 0.8101, 0.9149], ["Sn", 0.3714, 0.9036, 0.9126], ["O", 0.5746, 0.7254, 0.6116], ["O", 0.3138, 0.9784, 0.6397], ["O", 0.254, 0.0723, 0.5539], ["O", 0.4939, 0.6515, 0.7697], ["O", 0.7704, 0.791, 0.7172], ["O", 0.7382, 0.9944, 0.9487], ["Sn", 0.5858, 0.7945, 0.7379], ["Sn", 0.2059, 0.8056, 0.6813], ["O", 0.7392, 0.515, 0.7649], ["Sn", 0.9659, 0.0383, 0.6506], ["O", 0.9642, 0.0396, 0.7209], ["Ga", 0.2738, 0.091, 0.6825], ["Sn", 0.4708, 0.5917, 0.6422], ["O", 0.0635, 0.6102, 0.5735], ["Sn", 0.8118, 0.3738, 0.9108], ["O", 0.1225, 0.5802, 0.8768], ["Sn", 0.0081, 0.2202, 0.8322], ["O", 0.3546, 0.4961, 0.8705], ["O", 0.7259, 0.0506, 0.8266], ["Sn", 0.823, 0.0576, 0.7667], ["O", 0.9779, 0.059, 0.871], ["O", 0.5122, 0.0056, 0.8869], ["O", 0.374, 0.1991, 0.7107], ["O", 0.74, 0.7022, 0.4917], ["O", 0.0189, 0.6705, 0.962], ["O", 0.3185, 0.3067, 0.6318], ["O", 0.2517, 0.016, 0.8788], ["O", 0.0331, 0.0355, 0.4911], ["O", 0.3637, 0.7434, 0.6512], ["O", 0.1608, 0.3365, 0.5719], ["O", 0.7996, 0.9283, 0.6413], ["O", 0.8931, 0.3652, 0.8529], ["Sn", 0.8082, 0.9982, 0.8881], ["Sn", 0.7222, 0.7597, 0.6508], ["O", 0.4581, 0.1073, 0.809], ["O", 0.6019, 0.6422, 0.693], ["Sn", 0.137, 0.3313, 0.6436], ["O", 0.6707, 0.0427, 0.734], ["O", 0.438, 0.7549, 0.9483], ["Ga", 0.5202, 0.4558, 0.8561], ["O", 0.6955, 0.8516, 0.8774], ["O", 0.2368, 0.5684, 0.7919], ["O", 0.7713, 0.4253, 0.9699], ["O", 0.0295, 0.4979, 0.4944], ["Sn", 0.2974, 0.1627, 0.8439], ["Sn", 0.8926, 0.4567, 0.7904], ["O", 0.9392, 0.2991, 0.4506], ["O", 0.0533, 0.8006, 0.728], ["O", 0.1239, 0.1283, 0.9822], ["O", 0.8341, 0.5776, 0.8973], ["O", 0.5822, 0.3151, 0.7237], ["Sn", 0.5743, 0.9445, 0.8261], ["Sn", 0.0928, 0.9586, 0.7613], ["Ga", 0.9845, 0.6548, 0.9045], ["Sn", 0.5696, 0.1934, 0.9053], ["Ga", 0.7162, 0.5413, 0.5042], ["Sn", 0.7402, 0.267, 0.5584], ["O", 0.3706, 0.869, 0.4598], ["O", 0.0402, 0.0531, 0.587], ["O", 0.4203, 0.4806, 0.6975], ["Ga", 0.0034, 0.6041, 0.6322], ["O", 0.3405, 0.5413, 0.5814], ["O", 0.2368, 0.9634, 0.7207], ["O", 0.5482, 0.1558, 0.644], ["O", 0.877, 0.876, 0.4582], ["O", 0.2281, 0.6848, 0.4889], ["Ga", 0.4567, 0.8705, 0.6241], ["O", 0.1344, 0.0962, 0.8051], ["O", 0.376, 0.7631, 0.8602], ["O", 0.083, 0.8881, 0.6422], ["O", 0.3816, 0.3699, 0.9886], ["O", 0.3739, 0.3773, 0.4579], ["Ga", 0.1863, 0.9591, 0.5949], ["Sn", 0.4364, 0.09, 0.5475], ["Sn", 0.4558, 0.2475, 0.7674], ["O", 0.5252, 0.3985, 0.799], ["O", 0.802, 0.4546, 0.4597], ["O", 0.8853, 0.8636, 0.9921], ["Sn", 0.1633, 0.5526, 0.7289], ["O", 0.7969, 0.4652, 0.5501], ["Sn", 0.1028, 0.9077, 0.8663], ["O", 0.3355, 0.994, 0.9666], ["O", 0.6807, 0.807, 0.7961], ["O", 0.9911, 0.4306, 0.6241], ["O", 0.5548, 0.5104, 0.4909], ["Sn", 0.2034, 0.4375, 0.8361], ["O", 0.2499, 0.5525, 0.9575], ["O", 0.1994, 0.2392, 0.4888], ["O", 0.4532, 0.8814, 0.7789], ["O", 0.2753, 0.7073, 0.7315], ["O", 0.6188, 0.6215, 0.9852], ["O", 0.4498, 0.2689, 0.5495], ["O", 0.2675, 0.8225, 0.5745], ["O", 0.2998, 0.3004, 0.7993], ["Sn", 0.2855, 0.6419, 0.9039], ["O", 0.1734, 0.8434, 0.8092], ["Sn", 0.6815, 0.0582, 0.6676], ["O", 0.1227, 0.1553, 0.6625], ["Sn", 0.5684, 0.5001, 0.7422], ["O", 0.6243, 0.3739, 0.8945], ["O", 0.5426, 0.4339, 0.623], ["Sn", 0.9879, 0.4405, 0.5544], ["O", 0.9806, 0.5683, 0.7439], ["O", 0.9519, 0.8189, 0.8855], ["O", 0.882, 0.2219, 0.7847], ["O", 0.7179, 0.2394, 0.4926], ["O", 0.8485, 0.6444, 0.6368], ["Ga", 0.3379, 0.368, 0.5742], ["Sn", 0.4788, 0.3113, 0.6663], ["O", 0.1353, 0.6316, 0.6674], ["Sn", 0.2294, 0.663, 0.5518], ["O", 0.551, 0.1925, 0.9688], ["Sn", 0.335, 0.7351, 0.7942], ["O", 0.7534, 0.1812, 0.8997], ["O", 0.4129, 0.2517, 0.8831], ["O", 0.0615, 0.384, 0.7969], ["O", 0.5209, 0.9672, 0.5819], ["O", 0.9244, 0.9106, 0.7915], ["O", 0.5719, 0.8903, 0.6765], ["O", 0.9602, 0.2899, 0.945], ["Sn", 0.0934, 0.1597, 0.5337], ["O", 0.8321, 0.1611, 0.6564], ["Sn", 0.9019, 0.7387, 0.7575], ["O", 0.5053, 0.0496, 0.4902], ["Sn", 0.737, 0.6877, 0.8518], ["O", 0.9426, 0.2632, 0.5454], ["O", 0.5823, 0.6086, 0.8581]]}, "structure_after_r2scan": {"lattice_angstrom": [[10.88, 0.0, 0.0], [0.0, 10.88, 0.0], [0.0, 0.0, 30.809]], "sites_fractional": [["Si", 0.991, 0.9783, 0.4456], ["Si", 0.267, 0.2823, 0.4435], ["Si", 0.9671, 0.4744, 0.4445], ["Si", 0.2735, 0.7628, 0.4422], ["Si", 0.4683, 0.9803, 0.4453], ["Si", 0.7492, 0.3087, 0.4504], ["Si", 0.488, 0.4762, 0.4432], ["Si", 0.7801, 0.7726, 0.4453], ["Si", 0.121, 0.3797, 0.3972], ["Si", 0.3679, 0.1269, 0.399], ["Si", 0.128, 0.8708, 0.3997], ["Si", 0.3842, 0.6246, 0.3993], ["Si", 0.6201, 0.3718, 0.3953], ["Si", 0.9037, 0.1289, 0.3997], ["Si", 0.6267, 0.8802, 0.4021], ["Si", 0.8792, 0.6292, 0.3972], ["Si", 0.0091, 0.2521, 0.3512], ["Si", 0.2472, 0.9997, 0.3545], ["Si", 0.0042, 0.751, 0.3535], ["Si", 0.2513, 0.5054, 0.3549], ["Si", 0.4964, 0.2441, 0.3534], ["Si", 0.7533, 0.0092, 0.3575], ["Si", 0.506, 0.7533, 0.3551], ["Si", 0.7498, 0.5019, 0.3541], ["Si", 0.125, 0.125, 0.309], ["Si", 0.375, 0.375, 0.309], ["Si", 0.125, 0.625, 0.309], ["Si", 0.375, 0.875, 0.309], ["Si", 0.625, 0.125, 0.309], ["Si", 0.875, 0.375, 0.309], ["Si", 0.625, 0.625, 0.309], ["Si", 0.875, 0.875, 0.309], ["Si", 0.0, 0.0, 0.2648], ["Si", 0.25, 0.25, 0.2648], ["Si", 0.0, 0.5, 0.2648], ["Si", 0.25, 0.75, 0.2648], ["Si", 0.5, 0.0, 0.2648], ["Si", 0.75, 0.25, 0.2648], ["Si", 0.5, 0.5, 0.2648], ["Si", 0.75, 0.75, 0.2648], ["Si", 0.125, 0.375, 0.2207], ["Si", 0.375, 0.125, 0.2207], ["Si", 0.125, 0.875, 0.2207], ["Si", 0.375, 0.625, 0.2207], ["Si", 0.625, 0.375, 0.2207], ["Si", 0.875, 0.125, 0.2207], ["Si", 0.625, 0.875, 0.2207], ["Si", 0.875, 0.625, 0.2207], ["Si", 0.0, 0.25, 0.1766], ["Si", 0.25, 0.0, 0.1766], ["Si", 0.0, 0.75, 0.1766], ["Si", 0.25, 0.5, 0.1766], ["Si", 0.5, 0.25, 0.1766], ["Si", 0.75, 0.0, 0.1766], ["Si", 0.5, 0.75, 0.1766], ["Si", 0.75, 0.5, 0.1766], ["Si", 0.125, 0.125, 0.1324], ["Si", 0.375, 0.375, 0.1324], ["Si", 0.125, 0.625, 0.1324], ["Si", 0.375, 0.875, 0.1324], ["Si", 0.625, 0.125, 0.1324], ["Si", 0.875, 0.375, 0.1324], ["Si", 0.625, 0.625, 0.1324], ["Si", 0.875, 0.875, 0.1324], ["Si", 0.0007, 0.001, 0.0866], ["Si", 0.2421, 0.2574, 0.0892], ["Si", 0.0005, 0.497, 0.0867], ["Si", 0.2517, 0.7508, 0.0873], ["Si", 0.5009, 0.9971, 0.0867], ["Si", 0.7548, 0.2452, 0.0869], ["Si", 0.4982, 0.5021, 0.0913], ["Si", 0.7438, 0.7525, 0.0882], ["Si", 0.1223, 0.3745, 0.0382], ["Si", 0.367, 0.1282, 0.0493], ["Si", 0.1289, 0.8753, 0.0424], ["Si", 0.3785, 0.6224, 0.0447], ["Si", 0.6199, 0.3747, 0.0499], ["Si", 0.8781, 0.1231, 0.038], ["Si", 0.6214, 0.8711, 0.0382], ["Si", 0.866, 0.6211, 0.0468], ["Si", 0.0203, 0.2302, 0.9902], ["Si", 0.233, 0.0304, 0.0013], ["Si", 0.986, 0.752, 0.005], ["Si", 0.2852, 0.4752, 0.0002], ["Si", 0.4808, 0.2644, 0.0078], ["Si", 0.7834, 0.9609, 0.9969], ["Si", 0.5151, 0.7171, 0.995], ["Si", 0.7186, 0.5133, 0.0047], ["O", 0.1673, 0.269, 0.8658], ["O", 0.8888, 0.6377, 0.8116], ["O", 0.1651, 0.3833, 0.7024], ["O", 0.2108, 0.7972, 0.9115], ["Sn", 0.3753, 0.9018, 0.9121], ["O", 0.5867, 0.7363, 0.6115], ["O", 0.3289, 0.9925, 0.6346], ["O", 0.2597, 0.0709, 0.5504], ["O", 0.5146, 0.6572, 0.7693], ["O", 0.784, 0.7872, 0.7147], ["O", 0.7365, 0.9874, 0.9483], ["Sn", 0.5894, 0.8057, 0.7356], ["Sn", 0.2105, 0.7999, 0.6806], ["O", 0.766, 0.5046, 0.7516], ["Sn", 0.9752, 0.0373, 0.6506], ["O", 0.9637, 0.0273, 0.7186], ["Ga", 0.2854, 0.0904, 0.6812], ["Sn", 0.4826, 0.6036, 0.6435], ["O", 0.0622, 0.6063, 0.5697], ["Sn", 0.824, 0.3669, 0.912], ["O", 0.1514, 0.5684, 0.876], ["Sn", 0.0167, 0.2152, 0.8307], ["O", 0.3841, 0.4975, 0.8669], ["O", 0.7254, 0.0644, 0.8294], ["Sn", 0.8184, 0.0368, 0.7695], ["O", 0.9827, 0.0428, 0.8704], ["O", 0.5186, 0.0027, 0.8875], ["O", 0.3862, 0.2012, 0.7078], ["O", 0.7476, 0.7039, 0.4901], ["O", 0.0412, 0.6659, 0.9675], ["O", 0.3208, 0.319, 0.6283], ["O", 0.2577, 0.0028, 0.8739], ["O", 0.0426, 0.0298, 0.4906], ["O", 0.3706, 0.7526, 0.6477], ["O", 0.1583, 0.3289, 0.5682], ["O", 0.8058, 0.9379, 0.6397], ["O", 0.8918, 0.3529, 0.8507], ["Sn", 0.8057, 0.0125, 0.8891], ["Sn", 0.7363, 0.7672, 0.65], ["O", 0.4682, 0.1057, 0.8061], ["O", 0.6114, 0.6485, 0.6912], ["Sn", 0.1396, 0.3284, 0.6425], ["O", 0.6795, 0.0759, 0.7308], ["O", 0.4446, 0.7474, 0.9471], ["Ga", 0.5508, 0.4712, 0.853], ["O", 0.7173, 0.8546, 0.8717], ["O", 0.258, 0.5591, 0.7898], ["O", 0.7725, 0.4185, 0.9701], ["O", 0.0355, 0.4896, 0.4907], ["Sn", 0.3049, 0.1533, 0.8407], ["Sn", 0.9035, 0.4545, 0.7892], ["O", 0.8771, 0.2481, 0.4331], ["O", 0.0642, 0.7997, 0.7251], ["O", 0.1272, 0.1234, 0.9811], ["O", 0.8723, 0.557, 0.9022], ["O", 0.5881, 0.3245, 0.7196], ["Sn", 0.5768, 0.9481, 0.8266], ["Sn", 0.1001, 0.9588, 0.7592], ["Ga", 0.0259, 0.6315, 0.9111], ["Sn", 0.5689, 0.2028, 0.9072], ["Ga", 0.7203, 0.5458, 0.504], ["Sn", 0.7411, 0.2696, 0.5579], ["O", 0.3698, 0.8713, 0.4574], ["O", 0.0473, 0.0554, 0.5861], ["O", 0.4252, 0.49, 0.6965], ["Ga", 0.0109, 0.6014, 0.6298], ["O", 0.3368, 0.5402, 0.569], ["O", 0.2444, 0.9615, 0.7173], ["O", 0.5637, 0.1728, 0.639], ["O", 0.8794, 0.8806, 0.4556], ["O", 0.2162, 0.6901, 0.4835], ["Ga", 0.4714, 0.8821, 0.6246], ["O", 0.1463, 0.0953, 0.8017], ["O", 0.3941, 0.7585, 0.8593], ["O", 0.0955, 0.8891, 0.6403], ["O", 0.3849, 0.3667, 0.9884], ["O", 0.3744, 0.3823, 0.4561], ["Ga", 0.1949, 0.9601, 0.5933], ["Sn", 0.4416, 0.0926, 0.547], ["Sn", 0.4742, 0.2488, 0.7657], ["O", 0.547, 0.4019, 0.7971], ["O", 0.8172, 0.4448, 0.4612], ["O", 0.8918, 0.8588, 0.9875], ["Sn", 0.1837, 0.5453, 0.7275], ["O", 0.7995, 0.4661, 0.5487], ["Sn", 0.1057, 0.8903, 0.8645], ["O", 0.3329, 0.9874, 0.9657], ["O", 0.6947, 0.8636, 0.7845], ["O", 0.9952, 0.4279, 0.6214], ["O", 0.5633, 0.5168, 0.4862], ["Sn", 0.2243, 0.4304, 0.8356], ["O", 0.2571, 0.5403, 0.9544], ["O", 0.1971, 0.2385, 0.486], ["O", 0.4539, 0.8799, 0.7784], ["O", 0.2886, 0.7035, 0.7294], ["O", 0.6228, 0.6156, 0.9831], ["O", 0.4501, 0.2711, 0.547], ["O", 0.2627, 0.8218, 0.5697], ["O", 0.3167, 0.2976, 0.7973], ["Sn", 0.3148, 0.6349, 0.9045], ["O", 0.1805, 0.8356, 0.8066], ["Sn", 0.6952, 0.0775, 0.6662], ["O", 0.1326, 0.1534, 0.6615], ["Sn", 0.586, 0.5055, 0.7413], ["O", 0.6326, 0.3777, 0.8935], ["O", 0.5415, 0.446, 0.6202], ["Sn", 0.9909, 0.4358, 0.5515], ["O", 0.0025, 0.5658, 0.7434], ["O", 0.9664, 0.7767, 0.8831], ["O", 0.899, 0.1976, 0.7825], ["O", 0.6932, 0.251, 0.493], ["O", 0.8595, 0.6558, 0.6295], ["Ga", 0.3354, 0.371, 0.5696], ["Sn", 0.4803, 0.3206, 0.6639], ["O", 0.145, 0.6259, 0.6643], ["Sn", 0.2239, 0.6648, 0.5462], ["O", 0.5512, 0.1906, 0.9698], ["Sn", 0.3446, 0.732, 0.7938], ["O", 0.7542, 0.1861, 0.9046], ["O", 0.4108, 0.2411, 0.8829], ["O", 0.072, 0.3818, 0.7978], ["O", 0.5318, 0.9701, 0.5791], ["O", 0.9387, 0.8997, 0.7911], ["O", 0.5802, 0.9044, 0.6762], ["O", 0.9702, 0.2841, 0.9443], ["Sn", 0.0968, 0.1578, 0.5329], ["O", 0.8495, 0.1699, 0.6511], ["Sn", 0.916, 0.7312, 0.7548], ["O", 0.506, 0.0504, 0.489], ["Sn", 0.7914, 0.6894, 0.8644], ["O", 0.9398, 0.2623, 0.5374], ["O", 0.6356, 0.6127, 0.8514]]}, "definitions": "The barrier for holes is the channel's valence edge less the insulator's, and that for electrons is the insulator's conduction edge less the channel's. By our own rule, the glass's valence edge passes over one filled level for every 20 anions, which in oxides usually puts it 0.2 to 0.7 eV under the highest, and with nitrogen can put it further. Its conduction edge passes over up to as many empty levels that are spread over fewer than ten atoms.", "notes_on_the_results": {"why_null": "Most of this design's stacks have no gap, so charge can cross their interfaces and pin the line-up. The mean barriers are left null, as are those of each stack with no gap."}, "run_times": ["r²SCAN and HSE06 on the channel's crystal in our DFT code (8 atoms): 26 s on 16 vCPUs (Intel Xeon).", "melt, quench and vibrations of the glass with PET-MAD, 6 runs (116 atoms): 1,945 to 2,359 s each on 4 vCPUs (AMD EPYC, Intel Xeon).", "r²SCAN relaxation of the glass in our DFT code, 6 runs (116 atoms): 123 to 520 s each on 16 vCPUs (AMD EPYC, Intel Xeon).", "levels of the glass in our DFT code, once with HSE06 and twice with dielectric-dependent PBE0, 6 runs (116 atoms): 634 to 884 s each on 16 vCPUs (Intel Xeon).", "melt and quench of the insulator on the channel with PET-MAD, 10 runs (220 atoms): 538 to 1,325 s each on 16 vCPUs (AMD EPYC, Intel Xeon).", "r²SCAN relaxation of the stack in our DFT code, 10 runs (220 atoms): 168 to 355 s each on 16 vCPUs (AMD EPYC, Intel Xeon)."]}